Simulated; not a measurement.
{"formula": "WIr", "space_group": "Pmma", "property": "shifts of the vibrations at Γ with pressure", "method": {"name": "harmonic modes at Γ, from force constants by perturbation theory in r²SCAN, in cells with 2% less and more volume, with the shape and atoms relaxed", "program": "The DFT code, with our own scripts for the modes and their slopes", "known_error": "In our only test on a metal, Sb, the slope was nearly twice the measured one, while in 14 insulators without moments, half of 62 measured slopes, all under 10 cm⁻¹ per GPa, were met within 0.4."}, "notes": ["A Grüneisen parameter is −d ln ν/d ln V, and a slope is that times the frequency over the bulk modulus, both at zero pressure and 0 K.", "In our tests, two codes' Grüneisen parameters differed by up to 0.15 for lines above 170 cm⁻¹, and mostly by up to 0.4 for those from 90 to 150, and none under 90 was compared. For a line near 90 cm⁻¹ that pressure softens fast, they were −5.9 and −4.4.", "The k-points can move a metal's low modes far: in our tests a denser mesh raised one by half in one metal, and made a large imaginary one real in another.", "The values leave out spin–orbit coupling."], "caution": "Some of these results are doubtful; see the notes after them.", "structure": {"cell": {"a": 4.456, "b": 2.766, "c": 4.827}, "sites": [["W", "2e", 0.25, 0, 0.1724], ["Ir", "2f", 0.25, 0.5, 0.6768]], "relaxed_in": "r²SCAN", "starting_structure": "a measured one from the Crystallography Open Database"}, "values": {"highest_mode_slope_cm-1_per_GPa": 1.5, "highest_mode_gruneisen_parameter": 2.83, "least_gruneisen_parameter_of_modes_from_50_cm-1": 1.2, "modes": [{"frequency_cm-1": 86, "symmetry": "B2g", "allowed_in": "Raman", "gruneisen_parameter": 3.5, "slope_cm-1_per_GPa": 0.8, "kinetic_energy_and_motion": "W 80%, Ir 20%"}, {"frequency_cm-1": 105, "symmetry": "B3g", "allowed_in": "Raman", "gruneisen_parameter": 2.3, "slope_cm-1_per_GPa": 0.7, "kinetic_energy_and_motion": "W 88%"}, {"frequency_cm-1": 120, "symmetry": "B3g", "allowed_in": "Raman", "gruneisen_parameter": 2.1, "slope_cm-1_per_GPa": 0.7, "kinetic_energy_and_motion": "Ir 88%"}, {"frequency_cm-1": 147, "symmetry": "B2u", "allowed_in": "infrared", "gruneisen_parameter": 2.5, "slope_cm-1_per_GPa": 1.1, "kinetic_energy_and_motion": "W 51%, Ir 49%"}, {"frequency_cm-1": 157, "symmetry": "Ag", "allowed_in": "Raman", "gruneisen_parameter": 1.2, "slope_cm-1_per_GPa": 0.5, "kinetic_energy_and_motion": "Ir 58%, W 42%"}, {"frequency_cm-1": 162, "symmetry": "B3u", "allowed_in": "infrared", "gruneisen_parameter": 2.6, "slope_cm-1_per_GPa": 1.2, "kinetic_energy_and_motion": "W 51%, Ir 49%"}, {"frequency_cm-1": 176, "symmetry": "B1u", "allowed_in": "infrared", "gruneisen_parameter": 2.7, "slope_cm-1_per_GPa": 1.3, "kinetic_energy_and_motion": "W 51%, Ir 49%"}, {"frequency_cm-1": 178, "symmetry": "B2g", "allowed_in": "Raman", "gruneisen_parameter": 2.93, "slope_cm-1_per_GPa": 1.5, "kinetic_energy_and_motion": "Ir 80%, W 20%"}, {"frequency_cm-1": 185, "symmetry": "Ag", "allowed_in": "Raman", "gruneisen_parameter": 2.83, "slope_cm-1_per_GPa": 1.5, "kinetic_energy_and_motion": "W 58%, Ir 42%"}], "bulk_modulus_GPa": 358, "percent_change_of_axes_for_1_percent_of_volume": {"a": 0.31, "b": 0.34, "c": 0.36}}, "ground_state": {"method": "r²SCAN", "program": "dft", "energy_above_hull_meV_per_atom": 0, "magnetic_order": "none"}, "notes_on_the_results": {"notes": ["If it's really a metal, free electrons largely hide the infrared lines.", "A separate calculation of its harmonic spectrum, by frozen waves, found no imaginary mode at its own wavevectors."]}, "run_times": {"this_property": ["r²SCAN relaxation in a fixed cell, 6 runs (4 atoms, 3,520 k-points): from 8 s (2 steps) to 17 s (4 steps) on 16 vCPUs (AMD EPYC), summing to 73 s.", "r²SCAN DFPT Γ-point phonons with their ground state, 3 runs (4 atoms, 3,366 k-points): 3.1 to 4.5 min each on 16 vCPUs (AMD EPYC), summing to 11 min.", "Together these used 3.4 vCPU-hours."]}}